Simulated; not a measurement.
{"formula": "Mg2Cd3Se5", "space_group": "I-4m2", "property": "point defect", "of": {"defect": "In on Cd's site", "site": ["Cd", "4e", 0, 0, 0.1984]}, "method": {"name": "HSE06 supercell at one k-point, with the atoms held where r²SCAN+rVV10 left them after a search in PBEsol, and corrected for its size", "program": "VASP 6.6.1, with our DFT code for the band gap and the permittivities, and pydefect 0.10.1 for the correction"}, "notes": ["Only the nearest neighbours are listed, so longer bonds may be left out.", "A shallow level's depth isn't the hybrid's own, since the model takes its mass and permittivity from the study in r²SCAN.", "The remaining notes are on the crystal's structure and ground state.", "The gap in r²SCAN+rVV10 is typically 20 to 30% too narrow, by our tests."], "caution": "Some of these results are doubtful; see the notes after them.", "values": {"host_band_gap_eV": 2.25, "stable_charges": [1, 0], "transition_levels": [{"charges": "+1/0", "above_valence_band_eV": 2.22, "below_conduction_band_eV": 0.03, "kind": "shallow donor"}]}, "structure": {"cell": {"a": 4.272, "c": 30.034}, "sites": [["Mg", "4e", 0, 0, 0.4008], ["Cd", "2a", 0, 0, 0], ["Cd", "4e", 0, 0, 0.1984], ["Se", "2c", 0, 0.5, 0.25], ["Se", "4f", 0, 0.5, 0.0518], ["Se", "4f", 0, 0.5, 0.6466]], "relaxed_in": "r²SCAN+rVV10", "starting_structure": "a calculated one, made by putting other elements into a structure from the Materials Project or the Crystallography Open Database and relaxing it with the learned potential PET-OMat"}, "ground_state": {"method": "r²SCAN+rVV10", "program": "our DFT code", "energy_above_hull_meV_per_atom": 12, "magnetic_order": "none"}, "notes_on_the_results": {"notes": ["Charges from +1 to −1 were calculated, in a supercell of 50 atoms whose images lie 9.6 Å apart. There, at one mean-value k-point, away from Γ, VASP relaxed ten defect structures with PBEsol, and then, with r²SCAN+rVV10, the best at each charge that the defect held. A relaxation stops, often at its first step in the second functional, once it is predicted to gain under 4 meV more in the first or 8 meV in the second, and that gain is counted. One that runs out of steps may have up to 50 meV left. The size correction (after Kumagai and Oba) uses a static permittivity of 8.2 to 8.4 by axis. Of two sites it is on the one that is lowest at a charge of +1, by 0.04 eV in PBEsol. Its other charges were started only there, and on another site its levels may differ.", "VASP then ran HSE06 on two of the defect's structures and on the perfect cell, with the atoms held. Those are the states that were stable in r²SCAN or might become so, and the hybrid hasn't tested any other charge. The valence-band top is the perfect cell's highest level, moved by r²SCAN's step from its k-point to the true top, and the gap of 2.3 eV is HSE06's by our DFT code.", "As the Fermi level rises through the gap, the defect's charge goes from +1 to 0. (+1/0) is shallow: no deeper state of its electron was found, and a hydrogen-like model with a calculated band mass of 0.16 free-electron masses binds it by roughly 0.032 eV. No negative state was found to be stable in the gap.", "Counting from the valence-band top, the study from r²SCAN+rVV10's energies, in the same gap, has (+1/0) shallow, about 0.032 eV from the conduction-band bottom by a hydrogen-like model.", "At a charge of +1, it has 4 Se at 2.59 Å, where Cd had 4 Se at 2.64 Å."], "on_the_method": {"known_error": "Twenty donors' levels were 0.13 eV from measured ones on average, but the eight deeper than 0.1 eV were 0.3 off and the worst 1.2."}}, "run_times": {"this_property": ["Our DFT code, r²SCAN single point, 2 runs (10 atoms): 13 s (49 k-points) and 19 s (144 k-points) on 4 vCPUs (AMD EPYC).", "Our DFT code, r²SCAN single point with band energies, 2 runs (10 atoms, 49 k-points): 12 s (bands at 3 k-points) and 20 s (bands at 33 k-points) on 4 vCPUs (AMD EPYC).", "Our DFT code, HSE06 single point (10 atoms, 49 k-points): 53 s on 16 vCPUs (AMD EPYC).", "Our DFT code, r²SCAN single point with band energies (10 atoms, 81 k-points, bands at 4 k-points): 10 s on 4 vCPUs (Intel Xeon 6975P-C).", "Our DFT code, r²SCAN DFPT Γ-point phonons, permittivity and Born charges with their ground state (10 atoms, 81 k-points, further k-points of its own for the field's response): 3.2 min on 4 vCPUs (Intel Xeon 6975P-C).", "pydefect, finite-size charge corrections, 16 runs: 2 to 3 s each on 4 vCPUs (AMD EPYC), summing to 42 s.", "Its runs, timed or not, include those on the perfect crystal, and the semilocal search for the defect's structures."]}}